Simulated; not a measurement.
{"material": "amorphous In₄₅Zn₃₂Ge₂₃ oxide", "nominal_atomic_percent": {"Ge": 9.37, "In": 18.33, "O": 59.27, "Zn": 13.03}, "how_its_cells_were_made": "The learned potential PET-MAD-S 1.6 cooled 6 melts of about 98 atoms (starting temperature 3500 to 4200 K) at 78 to 240 K/ps, with its pressure corrected to DFT's, to 45% of their starting temperature, and then to 300 K in a few ps. VASP, in r²SCAN+rVV10 without spin, then relaxed each glass's atoms and volume at 0 K. Springs kept the hot anions from pairing. So fast a quench leaves more disorder than a real glass has, and the composition may really crystallise or unmix.", "cell": "Number 1 of 6. One cell's values scatter about the glass's.", "atoms_in_the_cell": {"Ge": 9, "In": 18, "O": 58, "Zn": 13}, "structure": {"method": "A learned potential's quench, last relaxed in r²SCAN+rVV10 by our DFT code.", "cubic_cell_side_angstrom": 10.869, "positions_angstrom": {"Ge": [[8.69, 1.73, 0.63], [0.93, 2.65, 0.92], [0.38, 7.1, 0.6], [8.47, 4.84, 3.78], [0.95, 3.26, 7.01], [10.53, 0.64, 6.02], [2.02, 7.17, 4.69], [4.0, 0.23, 1.76], [6.51, 9.18, 1.52]], "In": [[2.79, 0.29, 7.75], [6.06, 5.63, 0.9], [7.45, 9.88, 6.34], [10.43, 9.26, 8.68], [0.73, 4.19, 3.96], [3.35, 3.32, 9.44], [9.65, 6.86, 6.07], [4.59, 9.95, 4.53], [2.72, 1.78, 4.89], [9.23, 5.1, 0.98], [3.06, 5.38, 1.83], [8.51, 3.89, 6.75], [9.42, 8.33, 3.45], [2.49, 9.22, 10.2], [5.64, 1.82, 6.7], [7.84, 6.97, 9.09], [1.61, 6.37, 8.02], [5.67, 0.73, 9.89]], "O": [[3.37, 4.96, 8.11], [4.44, 3.03, 5.31], [2.32, 5.66, 3.82], [0.43, 8.7, 10.73], [1.46, 3.2, 10.23], [6.88, 0.46, 8.05], [9.73, 4.84, 5.32], [9.57, 10.74, 7.35], [6.63, 0.61, 5.2], [2.88, 8.57, 4.02], [0.34, 4.67, 7.82], [0.9, 2.1, 3.97], [9.54, 0.47, 4.62], [9.93, 4.45, 2.84], [4.95, 5.22, 2.69], [5.82, 6.98, 9.92], [6.28, 9.77, 10.77], [1.33, 10.29, 8.85], [4.3, 1.41, 0.55], [2.65, 7.28, 9.53], [8.05, 6.54, 4.11], [2.06, 2.28, 7.88], [7.72, 5.21, 10.34], [8.75, 1.41, 2.31], [4.51, 1.88, 8.59], [8.09, 5.99, 7.26], [3.1, 9.7, 1.22], [9.06, 3.02, 8.67], [3.42, 0.52, 3.38], [0.27, 7.33, 4.56], [1.35, 0.25, 6.01], [9.27, 0.43, 10.48], [6.63, 3.48, 7.52], [9.82, 7.07, 1.65], [10.8, 9.62, 2.51], [1.93, 3.87, 5.7], [5.38, 5.76, 5.37], [0.96, 1.01, 1.31], [2.66, 6.8, 6.27], [7.15, 2.18, 10.74], [4.12, 10.04, 9.08], [5.5, 10.31, 2.47], [1.62, 3.88, 1.96], [5.98, 7.56, 1.89], [1.89, 7.11, 1.48], [8.85, 8.57, 9.82], [7.53, 3.5, 4.59], [6.75, 8.34, 7.69], [4.18, 4.79, 0.03], [7.53, 4.73, 2.16], [8.16, 9.37, 2.04], [8.93, 8.72, 5.46], [5.99, 8.56, 5.02], [9.97, 3.06, 0.48], [4.02, 0.4, 6.09], [10.8, 7.51, 7.67], [10.8, 5.72, 10.47], [10.37, 2.39, 6.47]], "Zn": [[5.59, 4.13, 4.2], [8.66, 1.08, 8.65], [10.58, 3.9, 9.5], [1.74, 9.06, 2.48], [10.74, 0.71, 2.97], [7.25, 3.58, 9.34], [4.21, 6.17, 9.39], [6.35, 6.96, 6.42], [7.9, 1.46, 4.03], [5.56, 8.79, 9.15], [9.56, 9.58, 0.65], [3.74, 4.92, 6.13], [5.96, 6.94, 3.78]]}}, "density": {"method": "The volume that VASP's r²SCAN+rVV10 gave after the learned potential's quench.", "known_error": "It was 4% from the measured density (root mean square) in 45 oxide glasses and dense films.", "g_per_cm3": 5.82}, "thermal_conductivity": {"method": "Calculated by the harmonic theory of Allen and Feldman, in r²SCAN+rVV10 without spin, by our plane-wave PAW DFT code. That relaxed the cell's atoms again at its volume, to 0.003 eV/Å, and found its force constants by perturbation theory, at 500 eV and Γ. They were interpolated to 4×4×4 wavevectors, with the long-ranged forces of the Born charges. A mode's diffusivity sums its couplings to the others by the heat flux, and we gave that sum's delta function a Gaussian's standard deviation of 0.98 meV, which is four spacings of the lower half of the modes. The modes have Bose–Einstein statistics, and the structure is frozen at every temperature. Anharmonicity, the long free paths of sound waves, any electrons' heat and a film's interfaces are left out.", "known_error": "It usually reads low, and it failed its check on films. For about 55 bulk oxide glasses at room temperature, it gave a median 0.8 of the measured value, and 0.65 to 1.1 for eight in ten. About a quarter of those were measured as diffusivities, which we multiplied by our own heat capacities. For 19 oxide and nitride films the median was 0.8 too, but that range was 0.5 to 1.6, and it predicted the changes between one laboratory's films no better than assuming none. In–Zn and In–Ga–Zn oxides read 0.45 to 0.75, and no oxide of Hf or Zr could be checked. Other temperatures are nearly unchecked, and the cold values can be much lower still, as Si₃N₄'s was at 100 K.", "at_300_k_w_per_m_k": 0.716, "along_x_y_and_z_at_300_k_w_per_m_k": [0.655, 0.623, 0.871], "by_temperature_w_per_m_k": {"100 K": 0.427, "150 K": 0.55, "200 K": 0.628, "250 K": 0.681, "300 K": 0.716, "400 K": 0.759, "500 K": 0.782, "600 K": 0.796}}, "dielectric_response": {"method": "Perturbation theory in r²SCAN+rVV10 by our DFT code, on a shifted 2×2×2 mesh, with the ions' part from the harmonic modes at Γ. One soft mode can dominate that part in a cell.", "known_error": "These weren't themselves checked against measurements. In 356 oxide cells both constants were a median 2% above those of a method in VASP, whose static constant erred by about 25% against measured oxides. That one was 1.6 to 1.8 times too high for five of nine films with much La or Zr, and only 0.4 to 0.6 of the four highest measured constants, those of Nb₂O₅, SrTa₂O₆, LaLuO₃ and a bismuth borate.", "electronic_dielectric_constant": 3.96, "static_dielectric_constant": 12.1, "mean_born_charges_e": {"Ge": 3.31, "In": 3.25, "O": -2.0, "Zn": 2.15}}, "notes_on_the_results": {"remarks": ["1 of the 6 melts showed Bragg peaks at first, and ended amorphous only when cooled again, faster."]}, "run_times": ["r²SCAN+rVV10 relaxation, perturbation theory with a field and Allen–Feldman sums in our DFT code (98 atoms): 739 s on 16 vCPUs (AMD EPYC)."]}